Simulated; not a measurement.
{"formula": "KHF2", "space_group": "I4/mcm", "property": "a first look at the phonon spectrum and its stability", "method": {"name": "harmonic phonons in a learned potential, starting from the crystal as relaxed in r²SCAN", "program": "the learned potential PET-OMAD", "settings": {"potential": "PET-OMAD"}, "run_in": "PET-OMAD", "by_quantity": ["standard entropy: PET-OMAD, harmonic, on a structure that the potential relaxed and DFT didn't, at 298 K", "heat capacity: PET-OMAD, harmonic, at constant volume, on a structure that the potential relaxed and DFT didn't, at 298 K", "highest phonon at Γ without LO–TO splitting: PET-OMAD, harmonic, on a structure that the potential relaxed and DFT didn't"], "in_general": "The potential, and not DFT, relaxes the crystal. Force constants come from moving each atom in a supercell. A potential has no electric fields or spins, so the LO–TO splitting is missing. In PET-MAD, 14 of 217 non-magnetic crystals known at room temperature have imaginary modes, and nine in ten of the stable ones' entropies lie within 8% of measured ones (CRC Handbook; Robie and Hemingway, 1995). The potential gives the forces, and no DFT is run. Our own scripts relax the crystal, and find the force constants and frequencies at the calculated wavevectors. phonopy interpolates, and the scripts sum over its modes."}, "notes": ["Dispersion: every mode's frequency in cm⁻¹ along three lines from Γ, in the reciprocal axes of the conventional cell, up to the wave that doubles the primitive cell. A point with * is interpolated."], "structure": {"cell": {"a": 5.613, "c": 6.732}, "sites": [["K", "4a", 0, 0, 0.25], ["H", "4d", 0, 0.5, 0], ["F", "8h", 0.1434, 0.6434, 0]], "relaxed_in": "r²SCAN", "starting_structure": "a measured one from the Crystallography Open Database"}, "values": {"has_no_imaginary_phonon_by_a_learned_potential": true, "lowest_optical_phonon_at_Γ_(negative_if_imaginary)_by_a_learned_potential_in_cm⁻¹": 87, "highest_phonon_at_Γ_without_the_LO_shift_by_a_learned_potential_in_cm⁻¹": 1633, "lowest_phonon_among_the_waves_that_double_the_cell_(negative_if_imaginary)_by_a_learned_potential_in_cm⁻¹": 62, "most_imaginary_phonon_(negative_or_0_if_there_is_none)_by_a_learned_potential_in_cm⁻¹": 0, "top_of_the_phonon_spectrum_by_a_learned_potential_in_cm⁻¹": 1857, "mean_phonon_frequency_by_a_learned_potential_in_cm⁻¹": 480, "ratio_of_the_lowest_phonon_gap's_upper_edge_to_its_lower_(1_if_there_is_no_gap)_by_a_learned_potential": 2.76, "zero-point_energy_by_a_learned_potential_in_meV_per_atom": 89.2, "vibrational_entropy_at_298_K_by_a_learned_potential_in_J/(K·mol_of_atoms)": 26.4, "harmonic_heat_capacity_at_298_K_by_a_learned_potential_in_J/(K·mol_of_atoms)": 17.6}, "notes_on_the_results": {"notes": ["Harmonic phonons in the learned potential PET-OMAD, which learned PBEsol, from moving each atom in a supercell at least 13 Å across. The potential itself relaxed the crystal, to 13.35 Å³ per atom, and every value here is for that structure, which DFT didn't relax. The potential has no electric fields, so a polar insulator's LO–TO splitting is missing, and the top of its spectrum may be too low.", "Stability: no mode is imaginary at the wavevectors that were calculated, and the interpolation finds none between them, though it can miss a weak instability to a uniform strain.", "At Γ the optical modes are at 87, 96 (×2), 130 (×2), 135 (×2), 140, 144, 149, 168 (×2), 188, 622, 632, 1178 (×2), 1183, 1239 and 1633 (×2) cm⁻¹. The whole spectrum's top is 1857 cm⁻¹.", "On the zone's boundary, where a wave doubles the cell, the lowest mode at each point is 62 cm⁻¹ at q = (1/2, 1/2, 0), 82 cm⁻¹ at q = (1/2, 0, 1/2) and 85 cm⁻¹ at q = (0, 0, 1). The softest has 56% of its kinetic energy on K and 44% on F, and moves the atoms mostly along c. F moves furthest. Here q is in the reciprocal axes of the conventional cell.", "Branches, with each element's share of their kinetic energy: 16 from 0 to 225 cm⁻¹ (62% F, 37% K); 2 from 621 to 634 cm⁻¹ (100% F); 4 from 1174 to 1239 cm⁻¹ (97% H); 2 from 1633 to 1857 cm⁻¹ (98% H). The widest gap between them spans 540 cm⁻¹. The lowest gap runs from 225 to 621 cm⁻¹, and the frequency of its upper edge is 2.76 times that of its lower edge.", "The mean frequency is 480 cm⁻¹. By element it is 119 for K, 1338 for H and 230 for F. At 298 K the root-mean-square displacement along one axis, averaged over all directions, is 0.144 Å for K, 0.173 Å for H and 0.161 Å for F.", "The zero-point energy is 89.2 meV per atom, and the vibrational free energy, with it, is 46 meV per atom at 298 K, −59 at 600 K and −250 at 1000 K. At 298 K the entropy is 26.4 and the heat capacity at constant volume 17.6 J/(K·mol of atoms), which is 70% of 3R. These leave out anharmonicity, thermal expansion and any part of the electrons or spins.", "Along (ζ, 0, 0), ζ = 0: 0 (×3), 87, 96 (×2), 130 (×2), 135 (×2), 140, 144, 149, 168 (×2), 188, 622, 632, 1178 (×2), 1183, 1239, 1633 (×2); ζ = 1/4*: 30, 50, 66, 83, 94, 105, 132, 132, 137, 138, 141, 145, 149, 167, 186, 194, 624, 630, 1184, 1186, 1193, 1238, 1665, 1735; ζ = 1/2: 57, 76, 84, 91, 110, 112, 124, 128, 133, 134, 142, 144, 153, 157, 181, 208, 626, 628, 1186, 1188, 1193, 1236, 1663, 1806; ζ = 3/4*: 78, 85, 92, 95, 108, 113 (×2), 114, 121, 124, 143, 150, 160, 161, 187, 210, 622, 632, 1181, 1181, 1189, 1236, 1664, 1737; ζ = 1: 85 (×2), 97, 100 (×2), 109, 110 (×2), 114 (×2), 134, 153, 167 (×2), 196, 214, 621, 634, 1174 (×2), 1190, 1236, 1687 (×2).", "Along (ζ, ζ, 0), ζ = 0: as above; ζ = 1/8*: 21, 23, 56, 83, 97, 100, 126, 135, 135, 142, 142, 143, 149, 169, 184, 188, 623, 631, 1179, 1183, 1191, 1239, 1634, 1713; ζ = 1/4: 40, 45, 79, 96, 97, 104, 117, 134, 136, 136, 140, 140, 153, 170, 185, 209, 625, 630, 1180, 1185, 1195, 1237, 1637, 1834; ζ = 3/8*: 56, 63, 76, 91, 105, 108, 113, 134, 137, 137, 138, 140, 157, 171, 181, 204, 627, 629, 1180, 1185, 1186, 1235, 1640, 1851; ζ = 1/2: 62, 71, 76, 87, 103, 104, 107, 133, 136, 137, 143, 160, 169, 172, 177, 179, 627, 631, 1179, 1181, 1186, 1234, 1641, 1827.", "Along (0, 0, ζ), ζ = 0: as above; ζ = 1/4*: 25 (×2), 62, 94, 97 (×2), 128 (×2), 133 (×2), 139, 148, 168 (×2), 179, 189, 622, 632, 1178 (×2), 1199, 1234, 1641 (×2); ζ = 1/2: 49 (×2), 99 (×2), 102, 105, 123 (×2), 127 (×2), 133, 137, 167 (×2), 197, 220, 621, 633, 1176 (×2), 1219, 1226, 1660 (×2); ζ = 3/4*: 71 (×2), 102 (×2), 109, 110, 115 (×2), 118 (×2), 128, 135, 167 (×2), 208, 219, 621, 634, 1175 (×2), 1200, 1237, 1679 (×2); ζ = 1: 85 (×2), 97, 100 (×2), 109, 110 (×2), 114 (×2), 134, 153, 167 (×2), 196, 214, 621, 634, 1174 (×2), 1190, 1236, 1687 (×2)."]}, "run_times": {"this_calculation": ["The learned potential PET-OMAD, relaxation, and finite-displacement phonons in a supercell (256 atoms, 48 displacements): 55 s on 4 vCPUs (AMD EPYC).", "phonopy, phonon spectrum and thermal properties from given force constants (8 atoms): 2 s on 4 vCPUs (Intel Xeon).", "phonopy, phonon dispersion from given force constants (8 atoms): 1 s on 4 vCPUs (Intel Xeon).", "Together these used 3.9 vCPU-minutes."]}}